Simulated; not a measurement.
{"step": "CH3C* → CH3* + C*", "face": "Ru(0001)", "about": "Part of a network of reactions for the thermal atomic layer deposition of Ru on itself. The slab was cut from the crystal at rev-vdW-DF2's lattice (a = 2.711, c = 4.276 Å), and is 6.4 Å thick, with its lowest 50% of atoms held. In rev-vdW-DF2's tests of this slab with Cl, CO and an adatom, a finer k-mesh than the energies' moved an energy of adsorption by up to 0.01 eV (0.5%), a wider cell (where the site was the same) by 0.01 eV (0.6%), and more held layers by 0.07 eV (3.3%), where the percentages are of those energies' mean size.", "method": "Plane-wave PAW DFT in our DFT code. rev-vdW-DF2 made the structures and vibrations, from starts that learned potentials proposed, and r²SCAN+rVV10, optB88-vdW and RPBE are single points on those structures. optB88-vdW is close kin to rev-vdW-DF2, so their agreement shows little, and RPBE has no dispersion, so it binds large fragments too weakly. A star marks what is adsorbed. Each fragment is alone in its cell on a clean face, where a film that grows is crowded and rough. Energies are electronic, with no zero-point energy unless they say so. The slab is Ru64, with its lowest 32 atoms held, in a cell of 1.02 nm² by 22.5 Å, with a dipole correction. Its k-mesh is 2×2 shifted for structures and 3×3 shifted for energies, which are extrapolated from a Gaussian smearing of 0.2 eV. Each energy had a search for lower electronic states. rev-vdW-DF2's also tested for a magnet, and the other methods have spin only where it found one. Wavenumbers are with the slab held still, so by the reduced mass the stretch of a bond to one of its atoms is too low, by up to about half where that atom is much the lighter. Reactants and products are each at their lowest found, and apart, from runs that aren't among those timed here. Atoms count as bonded within 1.22 times the sum of their covalent radii plus 0.1 Å, and hollows of different stacking aren't told apart.", "search": "The learned potential PET-MAD began 18 scans and 40 guesses with the bonds half made, and refined the lowest, which it also tried at 24 other places. Another learned potential climbed from 32 copies of the lowest tops. DFT tried 1 of the lowest paths, and a lower one may exist. Moves between sites and conformers are taken to be faster than the step. One calculator jumped between all these structures, which is the likely cause of any warning on its trajectory's energy.", "known_errors": ["Against 15 barriers of small molecules on Ru, Rh, Ir and NiAl, derived from measurements (three are those of functionals that match molecular beams, one of them RPBE), the mean absolute error was 0.41 eV (46% of the mean size) in rev-vdW-DF2, 0.50 (55%) in r²SCAN+rVV10, 0.35 (39%) in optB88-vdW and 0.16 (18%) in RPBE. On average rev-vdW-DF2 put the 7 from the gas 0.56 eV (77%) too low, the 5 splittings on the surface 0.29 eV (31%) too low and the 3 recombinations 0.28 eV (22%) too high. In rev-vdW-DF2, 29 differences between them of over 0.2 eV (0.87 on average) were 58% off, and 86% had the right sign. So rev-vdW-DF2 missed our pass mark (0.2 eV and 25%, with differences under 50% off and 85% right in sign). RPBE met it. Trends between faces are barely tested. No measured case had a halogen, a precursor or a large ligand, or was on Mo or a silicide.", "A random 162 steps were searched again on PET-MAD alone, about three times as hard and from another seed. In rev-vdW-DF2 its top was over 0.1 eV lower (about 14% of a typical barrier) in 24, and that much higher in 11. Only 10 of the lower ones were converged saddles that lead to the products, and those were at most 0.5 eV lower.", "As a test of the program alone, VASP made r²SCAN+rVV10 single points on the same structures for 1099 steps of smaller fragments without spin. Its barriers differed from our DFT code's by a mean 0.004 eV (0.6% of their mean size), and by at most 0.03."], "outcome": "The top is a saddle that was converged on DFT's forces, with a negative curvature along its mode. DFT relaxations from its two sides gave the structures before and after it. Those could stop at 0.05 eV/Å, so either may be a shelf and no true minimum.", "top_above_the_reactants_eV": {"rev-vdW-DF2": 1.45, "r²SCAN+rVV10": 1.44, "optB88-vdW": 1.48, "RPBE": 1.55, "range": "0.11 eV, 7% of their mean size (0.04 eV without RPBE)"}, "reaction_energy_eV": {"rev-vdW-DF2": 0.28, "r²SCAN+rVV10": 0.13, "optB88-vdW": 0.4, "RPBE": 0.54, "range": "0.41 eV, 121% of their mean size (0.27 eV without RPBE)", "signs": "agree"}, "rates": {"about": "By transition-state theory, at kT/h over the highest in free energy of the top and the two sides, with no tunnelling, diffusion or count of equivalent paths. Where two fragments meet, a constant is per site, and is to be multiplied by both coverages. The adsorbate's atoms vibrate harmonically on a rigid slab, with imaginary modes and those under 50 cm⁻¹ raised to that, which understates the entropy of what is loosely bound.", "°C": [200, 300, 400], "forward": {"rev-vdW-DF2_zero_point_change_to_the_top_eV": -0.07, "rev-vdW-DF2_prefactor_over_the_top_at_300_°C_per_s": "6.1e+12", "log10_rate_constant_per_s": {"rev-vdW-DF2": [-1.9, 0.7, 2.5], "r²SCAN+rVV10": [-1.8, 0.8, 2.6], "optB88-vdW": [-2.2, 0.4, 2.3], "RPBE": [-3.0, -0.2, 1.8], "range": [1.2, 1.0, 0.8], "range_without_RPBE": [0.4, 0.4, 0.3]}}, "backward": {"rev-vdW-DF2_zero_point_change_to_the_top_eV": 0.04, "rev-vdW-DF2_prefactor_over_the_top_at_300_°C_per_s": "4.3e+13", "log10_rate_constant_per_s": {"rev-vdW-DF2": [0.8, 3.1, 4.7], "r²SCAN+rVV10": [-0.8, 1.8, 3.6], "optB88-vdW": [1.7, 3.8, 5.3], "RPBE": [2.4, 4.4, 5.8], "range": [3.2, 2.6, 2.2], "range_without_RPBE": [2.5, 2.0, 1.7]}}}, "in_rev-vdW-DF2": {"apart": {"CH3C*": "C to 3 Ru", "CH3*": "C to 3 Ru", "C*": "C to 3 Ru"}, "along_the_path": {"before": {"eV_against_the_top_on_the_structures_mesh": -1.46, "parting_C1–C2_Å": 1.5, "bonded": "C to 3 Ru"}, "top": {"eV_against_the_top_on_the_structures_mesh": 0.0, "parting_C1–C2_Å": 2.08, "bonded": "C to 3 Ru; C to 1 Ru"}, "after": {"eV_against_the_top_on_the_structures_mesh": -1.05, "parting_C1–C2_Å": 3.35, "bonded": "C to 3 Ru (×2)"}}, "at_the_top": {"bonds_to_the_slab_Å": {"C1–Ru(s)": [1.93, 1.93, 1.93], "C2–Ru(s)": [2.3]}, "own_bonds_Å": {"C2–H3": 1.1, "C2–H4": 1.09, "C2–H5": 1.09}, "bader_charge_e": -0.59, "bader_charges_e": {"C1": -0.55, "C2": -0.17, "H3": 0.04, "H4": 0.04, "H5": 0.04}, "work_function_eV": {"clean": 5.3, "with_it": 5.05}, "d_band_centre_of_the_bonded_atoms_when_clean_eV": -1.46, "largest_move_of_a_slab_atom_Å": 0.13, "wavenumbers_cm-1": "429i 86i 118 327 356 508 531 686 783 1129 1363 1384 2898 3029 3093", "structure_Å": "C1 0.00 0.00 1.07; C2 0.00 1.60 2.40; H3 0.01 2.70 2.41; H4 0.91 1.22 2.88; H5 -0.91 1.23 2.88; Ru(s) -1.45 -0.81 0.07; Ru(s) 1.44 -0.81 0.07; Ru(s) 0.00 1.67 0.10"}}, "doubts": ["Some of these results are doubtful; see the notes after them."], "notes_on_the_results": {"doubts": ["The top has a second imaginary mode, of 86i cm⁻¹, so a lower structure may lie near."]}, "run_times": ["a search for a fragment's poses with the learned potential PET-MAD (69 atoms): 96 s on 16 vCPUs (AMD EPYC).", "a search for a step's saddles with the learned potential PET-MAD (69 atoms): 719 s on 16 vCPUs (AMD EPYC).", "rev-vdW-DF2 search for a saddle and its ends in our DFT code, with the learned potential PET-MAD choosing the steps (69 atoms): 352 s on 16 vCPUs (AMD EPYC).", "rev-vdW-DF2 relaxation of a slab in our DFT code (64 atoms): 29 s on 16 vCPUs (AMD EPYC).", "rev-vdW-DF2 single point on a slab in our DFT code, with a search for lower electronic states, 3 runs (64 to 69 atoms): 16 to 310 s each on 16 vCPUs (AMD EPYC).", "r²SCAN+rVV10 single point on a slab in our DFT code, with a search for lower electronic states, 2 runs (64 to 69 atoms): 130 to 154 s each on 16 vCPUs (AMD EPYC).", "optB88-vdW single point on a slab in our DFT code, with a search for lower electronic states, 2 runs (64 to 69 atoms): 32 to 50 s each on 16 vCPUs (AMD EPYC).", "RPBE single point on a slab in our DFT code, with a search for lower electronic states, 2 runs (64 to 69 atoms): 24 to 38 s each on 16 vCPUs (AMD EPYC).", "searches for saddles and their ends with a learned potential, and not DFT (69 atoms): 17 s on one shared H100.", "rev-vdW-DF2 force constants of an adsorbate by finite differences in our DFT code (69 atoms): 346 s on 16 vCPUs (AMD EPYC)."]}